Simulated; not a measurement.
{"formula": "Sr4TeSe3", "space_group": "P2/c", "property": "relaxed structure and formation energy", "method": {"name": "r²SCAN+rVV10", "program": "dft", "known_error": "On compounds with a large volume per atom in our tests, it missed measured formation enthalpies by 0.06 eV per atom and volumes by 1.7% on average. Its competing phases and elements may have used one too. Put on one zero, their energies agreed within 0.13 meV per atom in nine of ten, but about one magnetic run in fifty ended in another state."}, "notes": ["A learned potential took the relaxation's first steps, and DFT finished it. No distortion of lower symmetry was looked for, except any that an order of spins or orbitals brings, so the crystal may be unstable against one.", "The values with spin–orbit coupling rest on a further run, with no atom moved. All the others leave it out.", "The hull is built from a list of measured and predicted phases of these elements, in the same method. Most of those were relaxed by a learned potential and then loosely by DFT, which in a few left the potential's cell as it was.", "A label such as Sr1 counts that element's sites, in the structure's order.", "The formation energy is relative to fcc Sr (ferromagnetic in r²SCAN+rVV10, unlike the real metal; the moments lower that metal by about 8 meV per Sr atom), trigonal Te and trigonal Se.", "Our list of phases has no other structure of this formula, so none was compared.", "The gap in r²SCAN+rVV10 is typically 20 to 30% too narrow, by our tests.", "With spin–orbit coupling a gap in r²SCAN+rVV10 is usually too narrow, so it needn't be nearer the real one than the gap without."], "structure": {"cell": {"a": 7.779, "b": 8.989, "c": 7.776, "beta": 109.5}, "sites": [["Sr", "4g", 0.2522, 0.1184, 0.0073], ["Sr", "4g", 0.2626, 0.3679, 0.4981], ["Te", "2e", 0, 0.6256, 0.25], ["Se", "2e", 0, 0.1233, 0.25], ["Se", "2f", 0.5, 0.3731, 0.25], ["Se", "2f", 0.5, 0.8769, 0.25]], "relaxed_in": "r²SCAN+rVV10", "before_relaxation": {"source": "a calculated one from the Alexandria database", "space_group": "P2/c", "cell": {"a": 7.85, "b": 9.069, "c": 7.842, "beta": 109.5}, "sites": [["Sr", "4g", 0.2519, 0.1183, 0.0073], ["Sr", "4g", 0.2625, 0.3681, 0.4981], ["Te", "2e", 0, 0.6254, 0.25], ["Se", "2e", 0, 0.1234, 0.25], ["Se", "2f", 0.5, 0.3729, 0.25], ["Se", "2f", 0.5, 0.8768, 0.25]]}}, "values": {"formation_energy_eV_per_atom": -2.284, "energy_above_hull_meV_per_atom": 17, "cohesive_energy_eV_per_atom": 4.58, "band_gap_eV": 2.35, "gap_is_direct": true, "least_direct_gap_eV": 2.35, "density_g_per_cm3": 4.63, "volume_Å3_per_atom": 32.03, "magnetic_order": "none", "formation_energy_with_spin_orbit_eV_per_atom": -2.281, "band_gap_with_spin_orbit_eV": 2.18, "least_direct_gap_with_spin_orbit_eV": 2.18, "dimensions_of_bonding": 3, "is_polar": false, "nearest_neighbours_Å": {"Sr–Se": 3.08, "Sr–Te": 3.24}, "neighbours": {"Sr1": "5 Se at 3.09 to 3.21 Å and 1 Te at 3.24 Å [SrSe₅Te octahedron]", "Sr2": "4 Se at 3.08 to 3.20 Å and 2 Te at 3.26 and 3.27 Å [SrSe₄Te₂ octahedron]", "Te": "6 Sr (2 at 3.24, 2 at 3.26 and 2 at 3.27 Å)", "Se1": "6 Sr (2 at 3.14, 2 at 3.15 and 2 at 3.18 Å)", "Se2": "6 Sr (2 at 3.08, 2 at 3.18 and 2 at 3.20 Å)", "Se3": "6 Sr (2 at 3.09, 2 at 3.11 and 2 at 3.21 Å)"}, "lowest_mixture_of_other_formulas": [{"formula": "SrSe", "space_group": "Fm-3m", "share_of_atoms": 0.75, "formation_energy_eV_per_atom": -2.388, "structure_is_from": "the Materials Project"}, {"formula": "SrTe", "space_group": "Fm-3m", "share_of_atoms": 0.25, "formation_energy_eV_per_atom": -2.04, "structure_is_from": "the Materials Project"}], "energy_above_that_mixture_meV_per_atom": 17}, "notes_on_the_results": {"notes": ["Through its 1 Te and 5 Se, Sr1 shares edges with 12 Sr, and corners with 6 Sr (Sr–Se/Te–Sr 178°). Through its 2 Te and 4 Se, Sr2 shares edges with 12 Sr, and corners with 6 Sr (Sr–Se/Te–Sr 178°).", "The relaxed crystal is itself among the listed phases, one from Alexandria.", "No moments survive from a start with parallel spins.", "The band gap is direct, at Γ."]}, "run_times": {"relaxation_and_ground_state": ["The learned potential PET-MAD, first guess at the structure, which DFT may not use (16 atoms): 15 s on 4 vCPUs (AMD EPYC).", "r²SCAN+rVV10 single point, 2 runs (16 atoms, 16 k-points): 17 s and 28 s (spin-polarised) on 4 vCPUs (AMD EPYC).", "r²SCAN+rVV10 single point (16 atoms, 72 k-points): 16 s on 16 vCPUs (AMD EPYC).", "r²SCAN+rVV10 relaxation (16 atoms, 16 k-points, 4 steps): 12 s on 16 vCPUs (AMD EPYC).", "r²SCAN+rVV10 single point with band energies, 2 runs (16 atoms, 20 k-points): 9 s (bands at 20 k-points) and 21 s (bands at 70 k-points) on 16 vCPUs (AMD EPYC).", "r²SCAN+rVV10+SOC single point with band energies, 2 runs (16 atoms, 16 k-points): 24 s (bands at 11 k-points) and 31 s (with a search for the band edges over many further k-points) on 16 vCPUs (AMD EPYC).", "Together these used 34 vCPU-minutes."]}}